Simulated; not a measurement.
{"formula": "Cu2ZnGeTe3S", "space_group": "Cm", "property": "point defect", "of": {"defect": "N on S's site"}, "method": {"name": "r²SCAN+rVV10 supercell at one k-point, searched from several starting structures in PBEsol, corrected for its size, and set against HSE06's band edges", "program": "VASP 6.6.1, with our DFT code for the band edges and the permittivity, and pydefect 0.10.1 for the correction", "known_error": "Twenty-four acceptors' levels were 0.26 eV from measured ones on average, and mostly too deep; formation energies were 0.5 eV off for Schottky and Frenkel pairs, nearly all in halides, and a like calculation of neutral oxygen vacancies was 0.8 eV off; those tests had no host whose gap r²SCAN closes."}, "notes": ["Charges from +1 to −1 were calculated, in a supercell of 48 atoms whose images lie 10.9 Å apart. There, at one mean-value k-point, away from Γ, VASP relaxed ten defect structures with PBEsol, and then, with r²SCAN+rVV10, the best at each charge that the defect held. A relaxation stops, often at its first step in the second functional, once it is predicted to gain under 4 meV more in the first or 8 meV in the second, and that gain is counted. One that runs out of steps may have up to 50 meV left. The size correction (after Kumagai and Oba) uses a static permittivity of 10.8 to 11.8 by axis, from our DFT code's perturbation theory with r²SCAN. That functional gives this crystal next to no gap, so the permittivity is a rough one, from a coarse k-mesh that avoids the points of high symmetry, and with the response to a field in HSE06.", "The remaining notes are on the crystal's structure and ground state.", "r²SCAN+rVV10 puts Cu's and Ag's filled d levels too high, so such a compound's gap is typically 0.6 to 1.1 eV too narrow, and can close."], "caution": "Some of these results are doubtful; see the notes after them.", "values": {"host_band_gap_eV": 0.49, "stable_charges": [0, -1], "transition_levels": [{"charges": "0/-1", "above_valence_band_eV": 0.05, "below_conduction_band_eV": 0.44, "kind": "shallow acceptor"}], "formation_energy_with_fermi_level_at_valence_band_top_eV": {"0": 2.21, "-1": 2.26}, "formation_energy_with_fermi_level_in_mid_gap_eV": 2.02, "growth_for_these_energies": {"favours_the_defect": "most", "chemical_potentials_from_elements_at_0_K_eV": {"N": -1.03, "S": -1.02}, "in_equilibrium_with": ["the phases into which the crystal would decompose, in its place", "elemental Ge", "N₂ gas at 1000 K and 1 bar", "solid GeTe from Alexandria", "solid ZnS from the Materials Project", "solid ZnTe from the Materials Project"]}}, "structure": {"cell": {"a": 8.185, "b": 8.263, "c": 7.051, "beta": 124.96}, "sites": [["Cu", "4b", 0, 0.2235, 0], ["Zn", "2a", 0.4655, 0, 0.4591], ["Ge", "2a", 0.0059, 0, 0.4673], ["Te", "2a", 0.613, 0, 0.2034], ["Te", "4b", 0.1221, 0.2503, 0.7407], ["S", "2a", 0.112, 0, 0.2246]], "relaxed_in": "r²SCAN+rVV10", "starting_structure": "a calculated one from the Open Quantum Materials Database"}, "ground_state": {"method": "r²SCAN+rVV10", "program": "our DFT code", "energy_above_hull_meV_per_atom": 61, "magnetic_order": "none"}, "notes_on_the_results": {"notes": ["Aligned by the mean electrostatic potential, HSE06's valence-band top lies 0.41 eV below r²SCAN+rVV10's, and its conduction-band bottom 0.11 eV above r²SCAN+rVV10's, whose bands overlap by 0.03 eV with the supercell's settings. Since its bands meet or nearly do, r²SCAN+rVV10's edges needn't be the same states as HSE06's, so whatever rests on them is rough. Spin–orbit coupling is left out, and may narrow that gap by up to a few tenths of an eV. Unless it is said below, a deep level stays put while those edges move, so its depth changes by that edge's shift.", "The level (0/−1) is shallow: no deeper state of its hole was found by a search that began in PBEsol, and a hydrogen-like model with a calculated band mass of 0.44 free-electron masses binds it by roughly 0.046 eV.", "At a charge of −1, it has 1 Ge at 1.85 Å, 2 Cu at 1.96 Å and 1 Zn at 1.99 Å, where S had 2 Cu at 2.26 Å, 1 Ge at 2.32 Å and 1 Zn at 2.37 Å.", "These energies put the crystal 61 meV per atom above its competing phases of other formulas, so it is taken as level with them, which narrows the chemical potentials' range or fixes them.", "These numbers aren't settled, and are only for information. With the Fermi level at the valence-band top, the formation energy came out at 6.74 eV at a charge of +1.", "N₂ is taken as no richer than at 1000 K and 1 bar, and all else is at 0 K. No growth is in equilibrium with so unstable a crystal. Its own atoms' chemical potentials are on average 0.06 eV higher than those that are used, and one element's may be many times that, which would shift the formation energies, but not the levels.", "With so narrow a gap in r²SCAN the bands are far from parabolic, so the band mass is rough, and so is a shallow level's depth. Only the nearest neighbours are listed, so longer bonds may be left out."]}, "run_times": {"this_property": ["Our DFT code, r²SCAN single point, 2 runs (8 atoms): 25 s (60 k-points) and 35 s (200 k-points) on 4 vCPUs (Intel Xeon).", "Our DFT code, r²SCAN single point with band energies, 4 runs (8 atoms): from 14 s (100 k-points, bands at 4 k-points) to 1.8 min (128 k-points, bands at 1,053 k-points) on 4 vCPUs (Intel Xeon), summing to 3.5 min.", "Our DFT code, HSE06 single point with band energies, 2 runs (8 atoms, 75 k-points): 76 s (bands at 5 k-points) and 1.9 min (bands at 3 k-points) on 16 vCPUs (AMD EPYC).", "Our DFT code, HSE06 single point (8 atoms, 75 k-points): 72 s on 16 vCPUs (AMD EPYC).", "Our DFT code, r²SCAN DFPT permittivity and Born charges with their ground state, stopped by an error (8 atoms, 45 k-points): 2.6 min on 16 vCPUs (AMD EPYC).", "Our DFT code, HSE06 DFPT permittivity and Born charges with their ground state (8 atoms, 45 k-points): 14 min on 16 vCPUs (AMD EPYC).", "Our DFT code, r²SCAN DFPT Γ-point phonons with their ground state (8 atoms, 45 k-points): 30 min on 4 vCPUs (AMD EPYC 9R45).", "pydefect, finite-size charge corrections, 9 runs: 2 to 3 s each on 4 vCPUs, summing to 19 s.", "Its runs, timed or not, include those on the perfect crystal, and any on an element, but not those behind its hull of competing phases."]}}